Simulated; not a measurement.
{"formula": "Mg2CuAuAs2", "space_group": "Pm", "property": "Mössbauer parameters", "of": {"nucleus": "197Au"}, "method": {"name": "r²SCAN", "program": "dft", "known_error": "Those of linear gold(I) were 11 to 38% too small, and those of square-planar gold(III) up to 1.9 mm/s off, most of all where the measured one is near zero."}, "notes": ["Spin–orbit coupling is left out, which can move the gradients at and beside Au. In our tests it moved some heavy elements' by next to nothing, and Bi's in Bi₂Se₃ by over half.", "Where the asymmetry is near 1, the signs and Vzz's axis say little.", "The line was fitted to shifts from −1.47 to +2.45 mm/s, so one outside that range may be further off."], "caution": "The crystal's structure or ground state is in some doubt; see the notes after the results.", "structure": {"cell": {"a": 7.443, "b": 4.268, "c": 14.188, "beta": 99.59}, "sites": [["Mg", "1a", 0, 0, 0], ["Mg", "1a", 0.241, 0, 0.7511], ["Mg", "1a", 0.4848, 0, 0.5008], ["Mg", "1a", 0.7431, 0, 0.2444], ["Mg", "1b", -0.0039, 0.5, 0.5029], ["Mg", "1b", 0.2399, 0.5, 0.242], ["Mg", "1b", 0.5007, 0.5, 0.0021], ["Mg", "1b", 0.757, 0.5, 0.7561], ["Cu", "1a", 0.1776, 0, 0.5656], ["Cu", "1a", 0.6882, 0, 0.0588], ["Cu", "1a", 0.9371, 0, 0.8163], ["Cu", "1b", 0.1832, 0.5, 0.0563], ["Au", "1a", 0.4281, 0, 0.309], ["Au", "1b", 0.4343, 0.5, 0.8134], ["Au", "1b", 0.6806, 0.5, 0.5667], ["Au", "1b", 0.9329, 0.5, 0.3117], ["As", "1a", 0.1218, 0, 0.3861], ["As", "1a", 0.3683, 0, 0.113], ["As", "1a", 0.6413, 0, 0.8805], ["As", "1a", 0.8877, 0, 0.6359], ["As", "1b", 0.1089, 0.5, 0.8782], ["As", "1b", 0.3501, 0.5, 0.6211], ["As", "1b", 0.6188, 0.5, 0.3754], ["As", "1b", 0.8705, 0.5, 0.1164]], "relaxed_in": "r²SCAN", "starting_structure": "a calculated one from the Open Quantum Materials Database"}, "values": {"sites": {"Au1": {"isomer_shift_mm_per_s": null, "quadrupole_splitting_mm_per_s": 0.64, "Vzz_1e21_V_per_m2": 5.59, "asymmetry": 0.73, "Vzz_axis": "along its bonds to As and Mg"}, "Au2": {"isomer_shift_mm_per_s": null, "quadrupole_splitting_mm_per_s": -0.33, "Vzz_1e21_V_per_m2": -3.11, "asymmetry": 0.21, "Vzz_axis": "at 39° to its shortest bond (to Mg)"}, "Au3": {"isomer_shift_mm_per_s": null, "quadrupole_splitting_mm_per_s": 0.37, "Vzz_1e21_V_per_m2": 3.16, "asymmetry": 0.84, "Vzz_axis": "along b"}, "Au4": {"isomer_shift_mm_per_s": null, "quadrupole_splitting_mm_per_s": 0.53, "Vzz_1e21_V_per_m2": 4.36, "asymmetry": 0.95, "Vzz_axis": "along its bonds to As and Mg"}}}, "ground_state": {"method": "r²SCAN", "program": "dft", "energy_above_hull_meV_per_atom": 61, "magnetic_order": "none"}, "notes_on_the_results": {"notes": ["The parameters are for atoms at rest. Velocities are for the γ ray of 77.3 keV. The splitting has the sign of eQVzz, for the ground level's tabulated quadrupole moment Q of +547 mb (Stone, IAEA, INDC(NDS)-0833, 2021). A site's number counts its element's sites in the structure's order.", "At Au1 the isomer shift comes out as +3.11 mm/s.", "At Au2 the isomer shift comes out as +3.07 mm/s.", "At Au3 the isomer shift comes out as +3.03 mm/s.", "At Au4 the isomer shift comes out as +3.12 mm/s.", "By Löwdin's projections in the DFT code, Au1's d orbitals hold 9.73 electrons, and dxy + dx²−y² − (dxz + dyz)/2 − dz² is 0.00, with z along the axis of Vzz; Au3's d orbitals hold 9.73 electrons, and dxy + dx²−y² − (dxz + dyz)/2 − dz² is −0.01, with z along the axis of Vzz; Au4's d orbitals hold 9.72 electrons, and dxy + dx²−y² − (dxz + dyz)/2 − dz² is 0.00, with z along the axis of Vzz. These counts move charge from anions to cations, so they compare only between sites with like neighbours, and to about 0.03 electron. A positive imbalance makes Vzz more positive, but uneven p orbitals, which aren't counted, often outweigh it.", "The isomer shift is against a source in Pt, from the density at the nucleus by a straight line that is fitted to the measured shifts of 12 sites. It misses those by nearly a fifth of their range, so the shift isn't given as a value.", "The remaining notes are on the crystal's structure and ground state.", "The ground state's bands, in r²SCAN, touch or overlap only slightly, and that functional can close a real gap."]}, "run_times": {"this_property": ["r²SCAN single point with electric field gradients (24 atoms, 448 k-points): 2.1 min on 16 vCPUs (Intel Xeon).", "r²SCAN single point with electric field gradients on a coarser k-mesh as a check (24 atoms, 216 k-points): 2.0 min on 16 vCPUs (Intel Xeon).", "r²SCAN single point (24 atoms, 216 k-points): 1.8 min on 16 vCPUs (AMD EPYC).", "Together these used 95 vCPU-minutes."]}}